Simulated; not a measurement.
{"formula": "CaAg3F6", "space_group": "Cmmm", "property": "orbital make-up of the electronic states", "method": {"name": "r²SCAN, with Löwdin's projections of the states", "program": "our DFT code", "known_error": "In our tests on 61 crystals, our DFT code and VASP agreed within 0.05 eV on a centre and 1 point on a share nine times in ten, but another choice of orbitals often changes a share by 10 to 60% of itself, and typically moves a centre by 0.1 eV, or by 0.3 for an early metal's d and 0.7 for a metal's p."}, "notes": ["Our DFT code projects the states on free atoms' orbitals, made orthogonal by Löwdin's method, and our own script averages over energy, so counts and shares are approximate.", "A shell's centre is the mean energy of the middle 80% of its filled states, over all its element's atoms, and its marks are the means around their 10% and 90% points. Its count includes its share of the bonds, so a formally empty shell has one too.", "What a shell has below the lowest energy that is counted, as in the 2s bands of N, O and F, is left out, so its count can be short.", "Energies are from the valence-band top, and states are counted down to −12 eV. A shell may have gaps between its marks, so its centre is a mean and needn't be a level. Weight in a distant band can pull a mark far out, and the centre too.", "The shares of the highest filled and the lowest empty state are means over any states that are degenerate with them. Those within 0.3 eV can differ, since a flatter band nearby can outweigh that state.", "The rest of the states lies in shells that aren't named, such as most elements' outer s, or in no orbital, as between the atoms. Most metals' empty p shells aren't projected on, so their neighbours' counts and shares take in part of that weight.", "The empty d shell of Ca is projected on for the shares, and not for the counts.", "The d shell of Ca is wide enough to take in part of the neighbours' states, so its weight in the filled states can be too high.", "The remaining notes are on the crystal's structure and ground state.", "r²SCAN can choose the wrong magnetic order, or give one to a crystal that really has none."], "caution": "The crystal's structure or ground state is in some doubt; see the notes after the results.", "values": {"filled_shells": {"Ag 4d": {"electrons_per_atom": 9.7, "centre_eV": -1.75, "lower_mark_eV": -4.7, "upper_mark_eV": -0.3}, "F 2p": {"electrons_per_atom": 5.7, "centre_eV": -3.87, "lower_mark_eV": -5.3, "upper_mark_eV": -1.9}}, "shares_within_0.3_eV_of_the_valence_band_top_percent": {"Ag 4d": 74, "F 2p": 24, "the rest": 1}, "shares_within_0.3_eV_of_the_conduction_band_bottom_percent": {"Ag 4d": 58, "F 2p": 39, "the rest": 2}, "shares_of_the_highest_filled_state_percent": {"Ag 4d": 69, "F 2p": 30}, "shares_of_the_lowest_empty_state_percent": {"Ag 4d": 59, "F 2p": 39, "the rest": 2}}, "structure": {"cell": {"a": 7.28, "b": 11.587, "c": 3.736}, "sites": [["Ag", "2a", 0, 0, 0], ["Ag", "4f", 0.25, 0.25, 0.5], ["Ca", "2b", 0.5, 0, 0], ["F", "4j", 0, 0.3825, 0.5], ["F", "8p", 0.2173, 0.1177, 0]], "relaxed_in": "r²SCAN", "starting_structure": "a calculated one from the Alexandria database"}, "ground_state": {"method": "r²SCAN", "program": "our DFT code", "energy_above_hull_meV_per_atom": 62, "magnetic_order": "antiferromagnetic", "kind_of_order_is_decided_in_this_method": false}, "notes_on_the_results": {"notes": ["The remaining notes are on the crystal's structure and ground state.", "The magnetic order is undecided, since the lowest states are too close to rank with confidence.", "The gap depends on the order: in r²SCAN and on the same k-points, another state, with a net moment of 1.0 μB per formula unit, has a gap that is 0.25 eV narrower.", "Without a U, the gap in r²SCAN of a compound with moments on an open d shell can be several times too narrow."]}, "run_times": {"this_property": ["Our DFT code, r²SCAN single point with density of states, 2 runs (20 atoms, 100 k-points, 648-point k-mesh for the density of states, spin-polarised): 39 to 44 s each on 16 vCPUs (AMD EPYC).", "Of these, the runs added for the analysis of the shells (methods run: r²SCAN) used 12 vCPU-minutes.", "Of these, the runs added for the analysis of the band edges (methods run: r²SCAN) used 10 vCPU-minutes.", "A calculation may also rest on runs that weren't added for it."]}}